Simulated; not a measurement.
{"formula": "LaScGa2", "space_group": "Amm2", "property": "magnetic ground state among collinear orders", "method": {"name": "r²SCAN", "program": "dft", "known_error": "On metals with no moment on V to Ni or in an f shell in our tests, it told rightly whether a magnet has a net moment or is an antiferromagnet in 4 of 7, gave moments to 7 of 18 that have no magnetic order, and made weak magnets' moments several times too large. Its competing phases and elements may have used any of our builds. Put on one zero, their energies agreed within 0.13 meV per atom in nine of ten, but about one magnetic run in fifty ended in another state."}, "structure": {"cell": {"a": 4.061, "b": 4.283, "c": 11.263}, "sites": [["La", "2a", 0, 0, 0], ["Sc", "2b", 0.5, 0, 0.2682], ["Ga", "2a", 0, 0, 0.7248], ["Ga", "2b", 0.5, 0, 0.5852]], "relaxed_in": "r²SCAN", "starting_structure": "a calculated one from the Open Quantum Materials Database"}, "values": {"magnetic_order": "none", "kind_of_order_is_decided_in_this_method": true, "net_moment_μB_per_formula_unit": 0.0}, "ground_state": {"method": "r²SCAN", "program": "dft", "energy_above_hull_meV_per_atom": 81}, "notes_on_the_results": {"notes": ["No lower state came from starting with parallel or opposed spins. The first, coarse run had moments, which died in the relaxation."]}}